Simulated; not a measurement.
{"guest": "C", "face": "CoSi₂(110)", "about": "C in place of Si, from the face inwards. That bears on whether it gathers at the face of a growing film of CoSi2, or is buried in it. The face was cut from the crystal with a = 5.35 Å, with Co and Si outermost.", "method": "Plane-wave PAW DFT in VASP 6.6.1, with its usual datasets at 450 eV. rev-vdW-DF2 made the structures, from the proposals of the learned potential PET-MAD. RPBE, BEEF-vdW and r²SCAN+rVV10 are single points on those, with all lengths scaled to each one's own lattice. The face is an ideal one, in a small cell with no other defect, and energies are electronic unless they say otherwise. The slab is Co24Si48, 9.5 Å thick with its lowest 24 atoms held, in a cell of 0.81 nm² by 23 Å. Its k-mesh is 2×2 shifted for structures and 4×4 shifted for energies, which are extrapolated from a Gaussian smearing of 0.2 eV, and have a dipole correction. The slab's runs have no spin, and each state was tested for a magnet from one start in rev-vdW-DF2. Against rev-vdW-DF2's, lengths are +0.7% in RPBE, +0.2% in BEEF-vdW, -0.7% in r²SCAN+rVV10. The guest is counted from CH4 less 2 H2, in the gas, and the atom that it replaces from solid Si, which needn't be in equilibrium with this compound.", "search": "One Si atom was replaced in each of 3 of its planes. At each site, PET-MAD relaxed 32 starts up to 1.5 Å off the site, and DFT the lowest one or two that stayed within 2.4 Å of it and left the other atoms on theirs. Any structure in which whole planes of the film had slid was set aside, even if lower, since these values are for the unfaulted film. The guest may be lower between the atoms, on top of the face, or where a neighbour has filled the site, none of which is sought here, and nor is any barrier.", "known_errors": ["Our check against measurements, mostly quoted ones, had only lone atoms in pure metals, with no halogen and only two on a lattice site. It added the interstitials' zero-point energies. For the deepest H's energy against the enthalpy of solution in the bulk, in 14 cases (H), rev-vdW-DF2 was off by a mean 0.11 eV (24% of their mean size), and by 21% in the changes between them, which met our mark. The first figure is 42% in RPBE, 52% in BEEF-vdW and 23% in r²SCAN+rVV10. For the face's state against the deepest, beside the enthalpy of segregation, in 15 cases (C, S, Si and H), rev-vdW-DF2 was off by a mean 0.29 eV (23% of their mean size), and by 56% in the changes between them, which missed our mark. The first figure is 25% in RPBE, 25% in BEEF-vdW and 30% in r²SCAN+rVV10. Those on a lattice site were off by 0.70 eV (50%) and 0.75 eV (79%), against measurements that we had marked beforehand as weak.", "In random samples, the differences between a case's states and tops moved by a mean 0.01 eV (1% of their mean size) and at most 0.10 eV, in 174 cases, with two more k-points each way in rev-vdW-DF2. Lone atoms' formation energies then moved by a mean 0.01 eV (1% of their mean size) and at most 0.14 eV, in 171 cases. The Bader charges' grid wasn't tested.", "Our DFT code, a second code with its own datasets, differed on the energies between states and tops by a mean 0.02 eV (1% of their mean size) and at most 0.14 eV, in 122 cases, and in r²SCAN+rVV10 by a mean 0.02 eV (1% of their mean size) and at most 0.15 eV, in 122 cases. It didn't repeat the formation energies.", "On lattice sites, a larger slab moved those differences in rev-vdW-DF2 by a mean 0.11 eV (13% of their mean size) and at most 0.53 eV, in 18 cases, and the formation energies by a mean 0.09 eV (5% of their mean size) and at most 0.59 eV, in 20 cases.", "Between the atoms, a larger slab moved those differences in rev-vdW-DF2 by a mean 0.08 eV (4% of their mean size) and at most 0.37 eV, in 9 cases, and the formation energies by a mean 0.05 eV (4% of their mean size) and at most 0.20 eV, in 9 cases.", "With three times the starts, on the same potential, 1 of 119 states and 1 of 15 tops were new or over 0.05 eV lower."], "sites": [{"site_under_the_outermost_atoms_Å": 0.0, "the_guest_lies": "beside or over the vacancy, rather than in it", "formation_energy_eV": {"rev-vdW-DF2": 3.38, "RPBE": 3.64, "BEEF-vdW": 3.43, "r²SCAN+rVV10": 3.66, "range": "0.28 eV, 8% of their mean size", "signs": "agree"}, "energy_over_that_at_3.8_Å_eV": {"rev-vdW-DF2": -0.34, "RPBE": -0.45, "BEEF-vdW": -0.39, "r²SCAN+rVV10": -0.44, "range": "0.11 eV, 27% of their mean size", "signs": "agree"}, "in_rev-vdW-DF2": {"move_off_the_site_Å": 0.82, "height_over_the_clean_face's_outermost_atoms_Å": 0.03, "nearest_neighbours_Å": {"Co": [1.83, 1.83, 1.87], "Si": [1.96]}, "bader_charge_e": -1.05, "largest_move_of_a_film_atom_Å": 1.06, "it_and_its_neighbours_Å": "C 0.00 0.00 0.03; Co 1.68 -0.72 -0.12; Co -1.24 1.34 -0.12; Co -0.86 -1.21 -1.11; Si 1.13 1.60 -0.01"}}, {"site_under_the_outermost_atoms_Å": 1.9, "the_guest_lies": "in the site", "formation_energy_eV": {"rev-vdW-DF2": 3.3, "RPBE": 3.71, "BEEF-vdW": 3.46, "r²SCAN+rVV10": 3.55, "range": "0.41 eV, 12% of their mean size", "signs": "agree"}, "energy_over_that_at_3.8_Å_eV": {"rev-vdW-DF2": -0.41, "RPBE": -0.37, "BEEF-vdW": -0.35, "r²SCAN+rVV10": -0.55, "range": "0.20 eV, 48% of their mean size", "signs": "agree"}, "in_rev-vdW-DF2": {"move_off_the_site_Å": 0.67, "height_over_the_clean_face's_outermost_atoms_Å": -2.43, "nearest_neighbours_Å": {"Co": [1.85, 1.91, 1.92, 1.98]}, "bader_charge_e": -0.77, "largest_move_of_a_film_atom_Å": 1.1, "it_and_its_neighbours_Å": "C 0.00 0.00 -2.43; Co -0.62 -0.86 -0.91; Co 1.82 -0.32 -1.96; Co -0.93 1.61 -1.97; Co -0.92 -1.25 -3.67"}}, {"site_under_the_outermost_atoms_Å": 3.8, "the_guest_lies": "in the site", "formation_energy_eV": {"rev-vdW-DF2": 3.72, "RPBE": 4.08, "BEEF-vdW": 3.82, "r²SCAN+rVV10": 4.1, "range": "0.38 eV, 10% of their mean size", "signs": "agree"}, "in_rev-vdW-DF2": {"move_off_the_site_Å": 0.55, "height_over_the_clean_face's_outermost_atoms_Å": -4.25, "nearest_neighbours_Å": {"Co": [1.87, 1.93, 1.94, 1.96]}, "bader_charge_e": -0.78, "largest_move_of_a_film_atom_Å": 0.99, "it_and_its_neighbours_Å": "C 0.00 0.00 -4.25; Co -0.63 -0.89 -2.74; Co 1.85 -0.30 -3.78; Co -0.92 1.65 -3.79; Co -0.89 -1.23 -5.49"}}], "run_times": ["rev-vdW-DF2 single points on a crystal at several volumes in VASP, 2 runs (2 to 3 atoms): 390 to 395 s each on 16 vCPUs (AMD EPYC).", "RPBE single points on a crystal at several volumes in VASP, 2 runs (2 to 3 atoms): 23 to 37 s each on 16 vCPUs (AMD EPYC).", "BEEF-vdW single points on a crystal at several volumes in VASP, 2 runs (2 to 3 atoms): 395 to 445 s each on 16 vCPUs (AMD EPYC).", "r²SCAN+rVV10 single points on a crystal at several volumes in VASP, 2 runs (2 to 3 atoms): 148 to 367 s each on 16 vCPUs (AMD EPYC).", "a search with the learned potential PET-MAD, 4 runs (72 atoms): 59 to 107 s each on 16 vCPUs (AMD EPYC, Intel Xeon).", "rev-vdW-DF2 relaxation of a slab in VASP, with the learned potential PET-MAD choosing the steps, 6 runs (72 atoms): 403 to 535 s each on 16 vCPUs (AMD EPYC).", "rev-vdW-DF2 single point on a slab in VASP, with Bader's charges by critic2, 8 runs (72 atoms): 534 to 1,086 s each on 16 vCPUs (AMD EPYC, Intel Xeon).", "RPBE, BEEF-vdW and r²SCAN+rVV10 single points on a slab in VASP, 4 runs (72 atoms): 2,186 to 4,218 s each on 16 vCPUs (AMD EPYC, Intel Xeon).", "rev-vdW-DF2 test for spin in VASP, 4 runs (72 atoms): 590 to 1,066 s each on 16 vCPUs (AMD EPYC).", "rev-vdW-DF2 relaxation of a molecule, and its single points in four functionals, in VASP, 2 runs (2 to 5 atoms): 132 to 153 s each on 16 vCPUs (AMD EPYC)."]}